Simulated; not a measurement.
{"formula": "KCuCoBr5", "space_group": "C2/c", "property": "magnetic ground state among collinear orders", "method": {"name": "r²SCAN+U+rVV10 (U = 2.3 eV on Co)", "program": "dft", "known_error": "On oxides and halides with a U in our tests, it told rightly whether a magnet has a net moment or is an antiferromagnet in 158 of 184, missed measured ordered moments by 0.3 μB on average, and gave an order to 10 of 11 that really have none. Its competing phases and elements may have used any of our builds. Put on one zero, their energies agreed within 0.13 meV per atom in nine of ten, but about one magnetic run in fifty ended in another state."}, "notes": ["The moments are spins alone, and a site's is that within a sphere whose radius is about 0.4 of its atom's shortest bond.", "A label such as Br2 counts that element's sites, in the structure's order.", "r²SCAN binds monovalent Cu in halides too weakly against divalent Cu and the metal, by 0.3 to 0.5 eV for each Cu atom in our tests against measurement. So it makes the real CuCl, CuBr and CuI unstable, and halides with less Cu too stable."], "caution": "Some of these results are doubtful; see the notes after them.", "values": {"magnetic_order": "antiferromagnetic", "kind_of_order_is_decided_in_this_method": true, "net_moment_μB_per_formula_unit": 0.0, "site_moments_μB": {"Cu": [0.43, -0.43], "Co": [2.58, -2.58], "Br2": [0.09, -0.09, 0.03, -0.03], "Br3": [0.04, -0.04]}, "list_of_orders": [{"order": "spins opposed in none of the Co–Cu pairs at 4.15 Å, all at 5.02 Å, all of the Co–Co pairs at 5.41 Å and none at 6.45 Å", "energy_meV_per_magnetic_atom": -0.7}, {"order": "spins opposed in none of the Co–Cu pairs at 4.15 Å, none at 5.02 Å, half of the Co–Co pairs at 5.41 Å and all at 6.45 Å", "energy_meV_per_magnetic_atom": -0.6}, {"order": "spins opposed in half of the Co–Cu pairs at 4.15 Å, half at 5.02 Å, half of the Co–Co pairs at 5.41 Å and all at 6.45 Å", "energy_meV_per_magnetic_atom": -0.4}, {"order": "the ground state's order (spins opposed in half of the Co–Cu pairs at 4.15 Å, half at 5.02 Å, none of the Co–Co pairs at 5.41 Å and all at 6.45 Å)", "energy_meV_per_magnetic_atom": -0.4}, {"order": "parallel spins on Cu and Co with the smaller Cu opposed", "energy_meV_per_magnetic_atom": 0}, {"order": "spins opposed in all of the Co–Cu pairs at 4.15 Å, none at 5.02 Å, all of the Co–Co pairs at 5.41 Å and none at 6.45 Å", "energy_meV_per_magnetic_atom": 0.2}]}, "structure": {"cell": {"a": 9.255, "b": 11.631, "c": 8.98, "beta": 109.11}, "sites": [["K", "4e", 0, 0.3622, 0.25], ["Cu", "4a", 0, 0, 0], ["Co", "4e", 0, 0.6999, 0.25], ["Br", "4e", 0, 0.0767, 0.25], ["Br", "8f", 0.1274, 0.1809, 0.6093], ["Br", "8f", 0.176, 0.4131, 0.9518]], "relaxed_in": "r²SCAN+U+rVV10 (U = 2.3 eV on Co)", "starting_structure": "a calculated one from the Alexandria database"}, "ground_state": {"method": "r²SCAN+U+rVV10", "program": "dft", "energy_above_hull_meV_per_atom": 44}, "notes_on_the_results": {"notes": ["By their coarse meshes of k-points, the list's energies can be several meV off.", "Spins are opposed in half of the Co–Cu pairs at 4.15 Å and in half at 5.01 Å. The spins form (1 0 −1) layers 1.9 Å apart, two up and two down.", "This is the lowest state found from 45 collinear starts. The list's distances and energies, per magnetic atom, are from rougher runs with fewer k-points, on the structure relaxed from parallel spins. With the two compared states relaxed and with the full k-points, this state lies 1.4 meV per magnetic atom below the state whose large Cu and Co spins are parallel. The order that is lowest in the list has no final run to set against this one, so the pattern of the opposed spins is in doubt. The list leaves out further states, from −0.1 up. The atoms that count as magnetic here are half of the Cu and all of the Co.", "In its magnetic order, a distortion shifts atoms by up to 0.09 Å, which is averaged out in the structure that is given. Before that averaging, Cu has 6 Br (4 at 2.41 to 2.46 and 2 at 2.95 to 3.17 Å).", "The electrons with a U may settle in several states, and this is the lowest that a search found in this cell.", "The crystal has moments on Cu, which has no U, and in our tests on such compounds the gap in r²SCAN+U+rVV10 was typically a third of HSE06's."]}}